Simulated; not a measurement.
{"formula": "Sr9Ge3N2", "space_group": "P-3m1", "property": "relaxed structure and formation energy", "method": {"name": "r²SCAN", "program": "dft", "known_error": "On alloys and other crystals with few anions or none in our tests, it missed measured formation enthalpies by 0.05 eV per atom and volumes by 1.5% on average. Its competing phases and elements may have used any of our builds. Put on one zero, their energies agreed within 0.13 meV per atom in nine of ten, but about one magnetic run in fifty ended in another state."}, "notes": ["A learned potential took the relaxation's first steps, and DFT finished it. No distortion of lower symmetry was looked for, except any that an order of spins or orbitals brings, so the crystal may be unstable against one.", "The hull is built from a list of measured and predicted phases of these elements, in the same method. Most of those were relaxed by a learned potential and then loosely by DFT, which in a few left the potential's cell as it was.", "The states at the Fermi level are averaged over about 0.1 eV.", "A label such as Sr1 counts that element's sites, in the structure's order.", "The formation energy is relative to fcc Sr (ferromagnetic in r²SCAN, unlike the real metal; the moments lower that metal by about 8 meV per Sr atom), diamond Ge and N₂ molecules.", "Our list of phases has no other structure of this formula, so none was compared.", "r²SCAN can give a metal moments that are too large, or that the real one lacks, and can choose the wrong order."], "structure": {"cell": {"a": 7.279, "c": 8.94}, "sites": [["Sr", "3e", 0.5, 0, 0], ["Sr", "6i", 0.1729, 0.8271, 0.3246], ["Ge", "1a", 0, 0, 0], ["Ge", "2d", "1/3", "2/3", 0.6616], ["N", "2d", "1/3", "2/3", 0.1719]], "relaxed_in": "r²SCAN", "before_relaxation": {"source": "a guess, made by putting other elements into a known structure and scaling its cell", "space_group": "P-3m1", "cell": {"a": 7.303, "c": 8.973}, "sites": [["Sr", "3e", 0.5, 0, 0], ["Sr", "6i", 0.1748, 0.8252, 0.3219], ["Ge", "1a", 0, 0, 0], ["Ge", "2d", "1/3", "2/3", 0.6624], ["N", "2d", "1/3", "2/3", 0.1714]]}}, "values": {"formation_energy_eV_per_atom": -0.644, "energy_above_hull_meV_per_atom": 33, "cohesive_energy_eV_per_atom": 3.31, "band_gap_eV": 0.0, "states_at_fermi_level_per_eV_per_atom": 0.47, "unenhanced_sommerfeld_coefficient_mJ_per_K2_per_mol_of_atoms": 1.1, "density_g_per_cm3": 4.19, "volume_Å3_per_atom": 29.3, "magnetic_order": "ferromagnetic", "kind_of_order_is_decided_in_this_method": true, "net_moment_μB_per_formula_unit": 0.89, "dimensions_of_bonding": 3, "is_polar": false, "nearest_neighbours_Å": {"Sr–N": 2.44, "Sr–Ge": 3.63}, "neighbours": {"Sr1": "2 N at 2.60 Å (180° apart), 8 Sr (4 at 3.56 and 4 at 3.64 Å) and 4 Ge (2 at 3.64 and 2 at 3.68 Å)", "Sr2": "1 N at 2.44 Å, 4 Sr (2 at 3.50 and 2 at 3.56 Å) and 4 Ge (2 at 3.63 and 2 at 3.64 Å)", "Ge1": "12 Sr (6 at 3.63 and 6 at 3.64 Å) [cuboctahedron]", "Ge2": "12 Sr (3 at 3.63, 6 at 3.64 and 3 at 3.68 Å) [cuboctahedron]", "N": "6 Sr (3 at 2.44 and 3 at 2.60 Å) [NSr₆ octahedron]"}, "lowest_mixture_of_other_formulas": [{"formula": "Sr2Ge", "space_group": "Pnma", "share_of_atoms": 0.557, "formation_energy_eV_per_atom": -0.649, "structure_is_from": "the Materials Project"}, {"formula": "Sr2N", "space_group": "R-3m", "share_of_atoms": 0.343, "formation_energy_eV_per_atom": -0.683, "structure_is_from": "the Materials Project"}, {"formula": "Sr3Ge2N2", "space_group": "P2_1/m", "share_of_atoms": 0.1, "formation_energy_eV_per_atom": -0.81, "structure_is_from": "the Materials Project"}], "energy_above_that_mixture_meV_per_atom": 33}, "run_times": {"relaxation_and_ground_state": ["The learned potential PET-MAD, first guess at the structure, which DFT may not use (14 atoms): 17 s on 4 vCPUs (AMD EPYC).", "r²SCAN single point, 6 runs (14 atoms): from 9 s (100 k-points, light settings) to 31 s (100 k-points, spin-polarised, light settings) on 4 vCPUs (AMD EPYC), summing to 1.8 min.", "r²SCAN single point, 4 runs (spin-polarised, light settings): from 11 s (14 atoms, 144 k-points) to 31 s (28 atoms, 72 k-points) on 16 vCPUs (AMD EPYC), summing to 67 s.", "r²SCAN relaxation, 4 runs (14 atoms): from 11 s (288 k-points, 2 steps) to 22 s (5×5×5 k-mesh, spin-polarised, 6 steps) on 16 vCPUs (AMD EPYC), summing to 64 s.", "r²SCAN single point with band energies (14 atoms, 288 k-points, bands at 74 k-points, spin-polarised): 30 s on 16 vCPUs (AMD EPYC).", "Together these used 51 vCPU-minutes."]}}